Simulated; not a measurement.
{"formula": "SrCaMnSe3", "space_group": "Pnma", "property": "orbital make-up of the electronic states", "method": {"name": "r²SCAN+rVV10, with Löwdin's projections of the states", "program": "our DFT code", "known_error": "In our tests on 61 crystals, our DFT code and VASP agreed within 0.05 eV on a centre and 1 point on a share nine times in ten, but another choice of orbitals often changes a share by 10 to 60% of itself, and typically moves a centre by 0.1 eV, or by 0.3 for an early metal's d and 0.7 for a metal's p."}, "notes": ["Our DFT code projects the states on free atoms' orbitals, made orthogonal by Löwdin's method, and our own script averages over energy, so counts and shares are approximate.", "A shell's centre is the mean energy of the middle 80% of its filled states, over all its element's atoms, and its marks are the means around their 10% and 90% points. Its count includes its share of the bonds, so a formally empty shell has one too.", "Energies are from the valence-band top, and states are counted down to −12 eV, or −17 for Se 4p. A shell may have gaps between its marks, so its centre is a mean and needn't be a level. Weight in a distant band can pull a mark far out, and the centre too.", "The shares of the highest filled and the lowest empty state are means over any states that are degenerate with them. Those within 0.3 eV can differ, since a flatter band nearby can outweigh that state.", "The rest of the states lies in shells that aren't named, such as most elements' outer s, or in no orbital, as between the atoms. Most metals' empty p shells aren't projected on, so their neighbours' counts and shares take in part of that weight.", "The empty d shells of Sr and Ca are projected on for the shares, and not for the counts.", "The d shells of Sr and Ca are wide enough to take in part of the neighbours' states, so their weight in the filled states can be too high.", "These states are calculated without spin–orbit coupling, which would split Se 4p.", "The remaining notes are on the crystal's structure and ground state.", "Without a U, the gap in r²SCAN+rVV10 of a compound with moments on an open d shell can be several times too narrow.", "r²SCAN+rVV10 can choose the wrong magnetic order, or give one to a crystal that really has none."], "structure": {"cell": {"a": 8.653, "b": 4.142, "c": 17.124}, "sites": [["Sr", "4c", 0.2361, 0.25, 0.038], ["Ca", "4c", 0.0754, 0.25, 0.7811], ["Mn", "4c", 0.1235, 0.25, 0.3643], ["Se", "4c", 0.0196, 0.25, 0.599], ["Se", "4c", 0.1874, 0.25, 0.2235], ["Se", "4c", 0.3855, 0.25, 0.4213]], "relaxed_in": "r²SCAN+rVV10", "starting_structure": "a calculated one from the Open Quantum Materials Database"}, "values": {"filled_shells": {"Mn 3d": {"electrons_per_atom": 5.4, "centre_eV": -2.58, "lower_mark_eV": -3.8, "upper_mark_eV": -0.7}, "Se 4p": {"electrons_per_atom": 5.3, "centre_eV": -2.26, "lower_mark_eV": -3.9, "upper_mark_eV": -0.7}}, "shares_within_0.3_eV_of_the_valence_band_top_percent": {"Se 4p": 68, "Mn 3d": 22, "Sr 4d": 4, "Ca 3d": 2, "the rest": 3}, "shares_within_0.3_eV_of_the_conduction_band_bottom_percent": {"Mn 3d": 44, "Sr 4d": 24, "Ca 3d": 15, "Se 4p": 4, "the rest": 13}, "shares_of_the_highest_filled_state_percent": {"Se 4p": 73, "Mn 3d": 20, "Sr 4d": 2, "Ca 3d": 2, "the rest": 3}, "shares_of_the_lowest_empty_state_percent": {"Ca 3d": 33, "Mn 3d": 27, "Sr 4d": 27, "Se 4p": 3, "the rest": 11}}, "ground_state": {"method": "r²SCAN+rVV10", "program": "our DFT code", "energy_above_hull_meV_per_atom": 69, "magnetic_order": "antiferromagnetic"}, "run_times": {"this_property": ["Our DFT code, r²SCAN+rVV10 single point with density of states, 2 runs (48 atoms, 3×3×3 k-mesh, 196-point k-mesh for the density of states, spin-polarised): 21 to 33 min each on 16 vCPUs (Intel Xeon).", "Of these, the runs added for the analysis of the shells (methods run: r²SCAN+rVV10) used 5.7 vCPU-hours.", "Of these, the runs added for the analysis of the band edges (methods run: r²SCAN+rVV10) used 8.7 vCPU-hours.", "A calculation may also rest on runs that weren't added for it."]}}